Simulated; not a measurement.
{"formula": "ZnAu2F8", "space_group": "P2_1/c", "property": "point defect", "of": {"defect": "interstitial H"}, "method": {"name": "DD-RSH-CAM supercell at one k-point, with the atoms held where r²SCAN left them after a search in PBEsol, and corrected for its size", "program": "VASP 6.6.1, with our DFT code for the band gap and the permittivities, and pydefect 0.10.1 for the correction", "known_error": "Hydrogen's levels were 0.13 eV from measured ones on average in eight semiconductors, though in wide gaps it came out deep where a shallow state is also seen."}, "notes": ["Charges from +1 to −1 were calculated, in a supercell of 88 atoms whose images lie 11.0 Å apart. There, at one mean-value k-point, away from Γ, VASP relaxed 14 defect structures with PBEsol, and then, with r²SCAN, the best at each charge that the defect held. A relaxation stops, often at its first step in the second functional, once it is predicted to gain under 4 meV more in the first or 8 meV in the second, and that gain is counted. One that runs out of steps may have up to 50 meV left. The size correction (after Kumagai and Oba) uses a static permittivity of 4.1 to 6.7 by axis.", "Only its likeliest places were calculated, so a lower one may have been missed.", "The remaining notes are on the crystal's structure and ground state.", "In our tests on compounds of Rh, Ir, Pd, Pt or Au with oxygen or a halogen, the gap in r²SCAN was typically 30 to 50% narrower than HSE06's, which may itself be too wide."], "caution": "Some of these results are doubtful; see the notes after them.", "structure": {"cell": {"a": 5.517, "b": 5.509, "c": 10.777, "beta": 109.73}, "sites": [["Zn", "2a", 0, 0, 0], ["Au", "4e", 0.3673, 0.2057, 0.3367], ["F", "4e", 0.0674, 0.1004, 0.1914], ["F", "4e", 0.1657, 0.2052, 0.4561], ["F", "4e", 0.329, 0.6902, 0.5199], ["F", "4e", 0.4357, 0.7006, 0.2783]], "relaxed_in": "r²SCAN", "starting_structure": "a measured one from the Crystallography Open Database"}, "values": {"stable_charges": null, "transition_levels": null}, "ground_state": {"method": "r²SCAN", "program": "our DFT code", "energy_above_hull_meV_per_atom": 0, "magnetic_order": "none"}, "notes_on_the_results": {"notes": ["VASP then ran DD-RSH-CAM on three of the defect's structures and on the perfect cell, with the atoms held. Those are the states that were stable in r²SCAN or might become so, and the hybrid hasn't tested any other charge. The valence-band top is the perfect cell's highest level, moved by r²SCAN's step from its k-point to the true top, and the gap of 7.1 eV is DD-RSH-CAM's by our DFT code. These values leave out spin–orbit coupling, which narrows the ground state's gap by 0.09 eV. DD-RSH-CAM's share of exact exchange falls from 100% at short range to 35% at long range, which is the inverse of the crystal's electronic permittivity, and is half way between at 0.4 Å. Where a band edge is made of d levels whose shell isn't full, DD-RSH-CAM's gap can be far too wide: by 1 to 3 eV in the monoxides from MnO to NiO (Liu et al., 2020, J. Phys.: Condens. Matter 32, 015502). In our tests it is 0.7 eV too wide in TiO₂, whose shell is empty, and in LiCoO₂, whose cobalt has no moment, it is 6.5 eV where HSE06 gives 4.2.", "Its levels in DD-RSH-CAM aren't settled, since not every run finished soundly.", "Counting from the valence-band top, the study from r²SCAN's energies, in HSE06's gap of 3.9 eV, has (+1/0) at 2.05 eV; (0/−1) at 3.67 eV. That puts (+1/0) 1.87 eV and (0/−1) 0.25 eV below HSE06's conduction-band bottom.", "These further numbers aren't settled. By DD-RSH-CAM's own states, at +1 and 0, (+1/0) lies 3.31 eV below the conduction-band bottom.", "The remaining notes are on the crystal's structure and ground state.", "Learned potentials relaxed some other structures of this formula and put them higher, and DFT didn't calculate them, so one may still be lower."]}, "run_times": {"this_property": ["Our DFT code, r²SCAN DFPT permittivity and Born charges with their ground state (22 atoms, 48 k-points, further k-points of its own for the field's response): 40 s on 16 vCPUs (AMD EPYC).", "Our DFT code, RPA@r²SCAN dielectric matrix at one q-point with its ground state (22 atoms, 2 k-points, 1,286 empty bands, 150 eV screening cutoff): 33 s on 16 vCPUs (AMD EPYC).", "Our DFT code, DD-RSH-CAM single point (22 atoms, 32 k-points): 1.8 min on 16 vCPUs (AMD EPYC).", "Our DFT code, DD-RSH-CAM's screened stand-in single point with band energies (22 atoms, 32 k-points, bands at 1 k-point): 2.1 min on 16 vCPUs (AMD EPYC).", "Our DFT code, r²SCAN single point (22 atoms, 36 k-points): 16 s on 4 vCPUs (AMD EPYC).", "Our DFT code, HSE06 single point with band energies (22 atoms, 32 k-points, bands at 1 k-point): 2.0 min on 16 vCPUs (AMD EPYC).", "Our DFT code, r²SCAN single point with band energies (22 atoms, 72 k-points, bands at 4 k-points): 27 s on 4 vCPUs (AMD EPYC).", "Our DFT code, r²SCAN DFPT Γ-point phonons, permittivity and Born charges with their ground state (22 atoms, 48 k-points, further k-points of its own for the field's response): 1.8 min on 16 vCPUs (AMD EPYC).", "pydefect, finite-size charge corrections, 15 runs: 2 to 5 s each on 4 vCPUs, summing to 42 s.", "Its runs, timed or not, include those on the perfect crystal, and the semilocal search for the defect's structures."]}}